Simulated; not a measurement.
{"material": "amorphous SiO₂/largely crystalline HfO₂ with an oxide layer of 50% Lu and 50% Sc", "family": "dipole layers between amorphous silica and largely crystalline hafnia", "design": {"dopant": "Sc", "codopant": "Lu", "share": 50}, "added_cations_1e14_per_cm2": {"Lu": 3.63, "Sc": 3.63}, "method": "Learned potentials made this structure. NEP89 quenched the two films, and PET-MAD relaxed them, and then, with every mass set to 25 u, melted the middle of the stack at 5000 K, held it at 3200 K for 4.5 ps, cooled it to 1400 K in 9 ps and then to 100 K, and relaxed it. r²SCAN at 500 eV (PAW, Γ point, dipole correction) then relaxed it for up to 12 steps, towards 0.12 eV/Å. Atoms tagged 0 stayed where the potentials put them, and those tagged 2 moved as one body. The undoped stacks' and crystalline oxides' values were calculated beforehand in the DFT code, with the same PAW files. A threshold shift is the vacuum step of a blank, which is the same stack with a layer of HfO₂, less this stack's.", "check_against_measurements": "This method missed its check: for six elements, differences between mean shifts were 0.32 V off, where 0.25 was allowed and predicting no change gives 0.44. That supports a large change's direction, and not its size. The other quantities are unchecked. No measured shift was compared for Lu. Measured with Sc alone, in other stacks: −0.05 V for a whole film of its oxide, with fixed charge taken out (Adachi et al., ECS Transactions 11(4), 157, 2007).", "limits": "There is no silicon channel, gate metal or fixed charge, and the layer was put at the interface by hand. The potentials have no explicit long-range electrostatics. PET-MAD's energies favour large dipoles more than r²SCAN's do, so it probably exaggerates differences between layers. The slab's free faces can set its gap. The melt's height is fixed by an assumed volume for each oxide, which the added thickness mostly repeats.", "note": "This is one small glass. Its step scatters from glass to glass by 0.6 to 1.2 V, depending on the layer, so only the mean of many is a prediction. A state's shares are as the DFT code divides it among the atoms, and another division would give other shares.", "zero_of_the_shifts": "The blank only adds HfO₂ to HfO₂, which should shift nothing, yet its vacuum step lies 0.26 ± 0.05 V from that of the stack with no layer, for an unknown cause. So the zero of these shifts is unsure by about that much, and those from the blank were mostly more negative than the measured ones. This layer's mean shift is negative from the blank and positive from the stack with no layer, so the calculation doesn't show which way it moves a threshold.", "threshold_shift_of_all_cells_V": {"mean": -0.151, "standard_error": 0.079, "cells": 128, "mean_from_the_stack_with_no_layer": 0.113}, "r2SCAN": {"vacuum_step_hafnia_less_silica_eV": -1.572, "slab_gap_eV": 4.164, "highest_filled_state_shares": {"Si": 0.0, "O": 0.94, "Hf": 0.03, "Lu": 0.0, "Sc": 0.02}, "lowest_empty_state_shares": {"Si": 0.0, "O": 0.39, "Hf": 0.6, "Lu": 0.0, "Sc": 0.01}, "threshold_shift_V": -0.029, "largest_force_left_eV_per_angstrom": 0.095, "dopants": {"Lu": {"effective_coordination_number": 5.03, "oxygen_bond_angstrom": 2.18, "share_of_its_oxygens_on_Si": 0.45, "share_of_its_oxygens_on_Hf": 0.6}, "Sc": {"effective_coordination_number": 4.6, "oxygen_bond_angstrom": 2.067, "share_of_its_oxygens_on_Si": 0.33, "share_of_its_oxygens_on_Hf": 0.67}}, "Si_O_Si_bridges": 42, "oxygens_on_one_Si": 12, "O_O_bonds": 0}, "structure_from_the_learned_potentials": {"cell_angstrom": [10.5, 10.5, 29.0], "elements": "Si Si Si Si O Si O O O O O O O O Si O Si O O O O Si Si O Si O Si Si O Si O Si O O Si O O Si Si O Si O O O Si O Si O O O O O O O O Si O O O Si O O O O O O Si O O O Si O O O O Hf Hf Hf O O Hf O Hf O Hf O O Hf O O Hf Hf O O Hf Hf O O Hf Hf O O O O Hf O O Hf O Hf O O Hf O O O O O O O Hf O O O O Hf Hf O O O O O Hf Hf O O O O O O O O Hf Hf Lu O O O Sc O Lu O Lu Lu O O Sc Sc O Sc O O O O", "tags": "10110101010010101001100110010000001010010001110011011111001011010101111012222222211112211112212111111122111221212121221211121121221112221212222211111111111111111111", "positions_angstrom": [[7.007, 9.563, 10.788], [0.029, 0.477, 6.431], [5.27, 3.113, 14.117], [1.437, 1.036, 10.112], [0.359, 4.674, 5.792], [9.751, 2.773, 11.265], [9.82, 3.483, 7.814], [9.014, 1.731, 12.162], [0.684, 6.24, 8.001], [5.158, 3.769, 15.623], [0.181, 1.954, 5.779], [3.672, 9.9, 8.083], [10.218, 7.625, 10.288], [10.15, 7.222, 5.802], [4.796, 3.863, 9.69], [7.643, 7.976, 5.88], [10.3, 6.244, 9.36], [6.54, 6.491, 7.679], [8.519, 3.264, 5.511], [5.83, 10.215, 9.789], [0.074, 6.532, 12.625], [5.299, 6.483, 8.69], [2.772, 0.63, 7.481], [4.757, 1.572, 14.252], [8.612, 8.741, 14.165], [7.267, 3.893, 7.733], [9.726, 9.904, 8.952], [3.625, 4.892, 12.072], [4.418, 3.445, 8.182], [9.18, 8.419, 6.307], [9.658, 9.838, 5.631], [4.358, 3.107, 6.612], [4.987, 6.878, 5.6], [2.139, 1.494, 8.71], [0.675, 5.19, 11.977], [1.559, 10.446, 6.639], [6.69, 0.068, 12.1], [0.732, 6.16, 6.371], [6.57, 6.749, 6.09], [5.168, 7.953, 9.188], [3.713, 6.039, 6.262], [9.44, 8.628, 7.926], [3.912, 6.239, 7.866], [5.681, 2.742, 10.339], [4.509, 9.372, 9.379], [4.412, 3.839, 13.0], [8.556, 4.02, 8.688], [9.779, 0.637, 7.875], [4.248, 9.572, 16.089], [7.092, 5.721, 14.006], [2.232, 6.563, 5.87], [0.57, 2.334, 10.498], [5.603, 5.3, 9.723], [6.79, 8.079, 11.334], [8.576, 3.241, 10.148], [10.484, 7.981, 11.89], [7.074, 5.351, 5.44], [8.817, 5.601, 9.011], [4.328, 6.318, 12.164], [9.993, 3.36, 6.202], [0.63, 5.255, 10.363], [2.307, 0.653, 11.44], [3.708, 4.437, 5.914], [0.564, 10.167, 9.83], [3.584, 1.677, 6.523], [2.09, 4.913, 12.627], [7.146, 3.866, 6.108], [3.486, 4.214, 10.594], [3.462, 9.105, 10.571], [8.422, 9.942, 9.981], [2.733, 9.63, 11.891], [5.812, 2.971, 5.878], [0.791, 0.508, 19.826], [0.825, 6.629, 23.507], [7.829, 6.629, 23.5], [4.328, 0.01, 22.03], [6.078, 2.675, 23.13], [7.828, 0.012, 22.031], [6.078, 4.145, 21.737], [9.58, 6.674, 21.544], [9.577, 2.674, 23.137], [9.221, 10.02, 14.919], [6.219, 5.753, 15.927], [0.908, 5.793, 19.926], [9.688, 6.54, 19.388], [6.079, 6.673, 21.544], [9.579, 4.146, 21.746], [3.591, 4.02, 17.624], [2.23, 8.537, 18.835], [6.832, 0.556, 15.301], [8.625, 0.996, 16.091], [7.828, 5.26, 22.027], [7.824, 3.822, 23.557], [4.546, 2.323, 18.459], [0.828, 5.262, 22.033], [8.04, 3.945, 18.105], [9.78, 2.875, 18.154], [0.134, 5.082, 15.309], [2.726, 6.692, 19.384], [2.625, 1.514, 19.411], [7.214, 2.072, 17.419], [6.731, 6.994, 17.434], [2.575, 1.426, 21.547], [2.577, 9.398, 21.746], [9.41, 1.339, 19.413], [7.867, 5.549, 19.735], [4.249, 5.352, 19.898], [0.826, 0.012, 22.033], [6.08, 1.422, 21.547], [5.973, 6.313, 19.156], [2.574, 6.676, 21.549], [10.081, 7.954, 18.109], [4.328, 5.261, 22.028], [9.662, 2.524, 15.393], [4.33, 6.627, 23.503], [4.825, 6.859, 14.923], [9.577, 9.397, 21.741], [4.329, 3.82, 23.555], [4.272, 0.233, 19.936], [6.079, 9.394, 21.74], [6.218, 1.361, 19.384], [5.84, 10.463, 17.972], [4.608, 7.778, 19.103], [0.827, 1.38, 23.508], [7.843, 4.502, 16.179], [10.396, 6.815, 16.271], [2.578, 2.674, 23.133], [1.354, 8.194, 16.051], [7.826, 9.071, 23.558], [0.825, 9.072, 23.558], [2.131, 3.298, 18.85], [2.732, 5.845, 17.595], [4.118, 9.478, 18.147], [2.577, 7.925, 23.134], [4.328, 9.069, 23.557], [0.828, 3.822, 23.56], [2.457, 3.246, 16.25], [7.828, 1.38, 23.506], [7.836, 0.154, 19.915], [4.327, 1.378, 23.502], [2.578, 4.147, 21.744], [9.577, 1.425, 21.55], [6.078, 7.923, 23.13], [9.577, 7.924, 23.13], [5.265, 1.401, 16.427], [2.552, 0.355, 17.768], [6.984, 8.64, 14.021], [10.062, 4.029, 12.32], [0.883, 9.548, 17.761], [5.768, 4.735, 17.885], [6.998, 2.09, 11.712], [9.726, 5.388, 17.775], [8.734, 4.24, 14.306], [3.23, 8.195, 14.94], [9.285, 8.721, 12.652], [9.068, 7.443, 15.042], [0.554, 3.562, 16.58], [6.036, 7.019, 12.942], [3.7, 9.464, 13.203], [5.713, 10.25, 13.876], [1.406, 8.72, 12.192], [7.73, 2.745, 19.761], [6.836, 3.051, 13.594], [9.676, 0.242, 17.666]]}, "structure_after_r2SCAN": {"cell_angstrom": [10.5, 10.5, 29.0], "elements": "Si Si Si Si O Si O O O O O O O O Si O Si O O O O Si Si O Si O Si Si O Si O Si O O Si O O Si Si O Si O O O Si O Si O O O O O O O O Si O O O Si O O O O O O Si O O O Si O O O O Hf Hf Hf O O Hf O Hf O Hf O O Hf O O Hf Hf O O Hf Hf O O Hf Hf O O O O Hf O O Hf O Hf O O Hf O O O O O O O Hf O O O O Hf Hf O O O O O Hf Hf O O O O O O O O Hf Hf Lu O O O Sc O Lu O Lu Lu O O Sc Sc O Sc O O O O", "tags": "10110101010010101001100110010000001010010001110011011111001011010101111012222222211112211112212111111122111221212121221211121121221112221212222211111111111111111111", "positions_angstrom": [[7.006, 9.555, 10.741], [0.029, 0.477, 6.431], [5.279, 3.217, 13.963], [1.416, 1.056, 10.1], [0.359, 4.674, 5.792], [9.743, 2.76, 11.246], [9.82, 3.483, 7.814], [9.032, 1.693, 12.127], [0.684, 6.24, 8.001], [5.17, 3.828, 15.491], [0.181, 1.954, 5.779], [3.672, 9.9, 8.083], [10.209, 7.647, 10.255], [10.15, 7.222, 5.802], [4.752, 3.884, 9.691], [7.643, 7.976, 5.88], [10.294, 6.255, 9.348], [6.54, 6.491, 7.679], [8.519, 3.264, 5.511], [5.848, 10.208, 9.724], [0.027, 6.547, 12.591], [5.299, 6.483, 8.69], [2.772, 0.63, 7.481], [4.719, 1.687, 14.058], [8.537, 8.773, 14.072], [7.267, 3.893, 7.733], [9.726, 9.904, 8.952], [3.568, 5.032, 11.99], [4.418, 3.445, 8.182], [9.18, 8.419, 6.307], [9.658, 9.838, 5.631], [4.358, 3.107, 6.612], [4.987, 6.878, 5.6], [2.139, 1.494, 8.71], [0.651, 5.207, 11.956], [1.559, 10.446, 6.639], [6.656, 0.042, 12.046], [0.732, 6.16, 6.371], [6.57, 6.749, 6.09], [5.128, 7.939, 9.205], [3.713, 6.039, 6.262], [9.44, 8.628, 7.926], [3.912, 6.239, 7.866], [5.552, 2.731, 10.396], [4.509, 9.375, 9.364], [4.488, 4.086, 12.908], [8.556, 4.02, 8.688], [9.779, 0.637, 7.875], [4.228, 9.63, 15.906], [7.045, 5.78, 13.856], [2.232, 6.563, 5.87], [0.556, 2.367, 10.451], [5.614, 5.292, 9.721], [6.805, 8.063, 11.247], [8.55, 3.23, 10.138], [10.456, 7.999, 11.854], [7.074, 5.351, 5.44], [8.817, 5.601, 9.011], [4.162, 6.51, 12.046], [9.993, 3.36, 6.202], [0.629, 5.279, 10.349], [2.261, 0.688, 11.443], [3.708, 4.437, 5.914], [0.561, 10.174, 9.827], [3.584, 1.677, 6.523], [2.061, 4.932, 12.614], [7.146, 3.866, 6.108], [3.426, 4.316, 10.532], [3.442, 9.164, 10.541], [8.421, 9.969, 9.964], [2.692, 9.661, 11.85], [5.812, 2.971, 5.878], [0.792, 0.638, 19.655], [0.817, 6.765, 23.321], [7.82, 6.765, 23.314], [4.32, 0.146, 21.843], [6.069, 2.81, 22.944], [7.819, 0.148, 21.845], [6.069, 4.281, 21.551], [9.572, 6.81, 21.358], [9.568, 2.81, 22.95], [9.142, 10.048, 14.83], [6.196, 5.832, 15.796], [0.887, 5.944, 19.735], [9.664, 6.692, 19.216], [6.071, 6.809, 21.358], [9.57, 4.281, 21.56], [3.575, 4.147, 17.478], [2.218, 8.652, 18.608], [6.758, 0.653, 15.165], [8.557, 1.08, 15.931], [7.82, 5.396, 21.84], [7.815, 3.958, 23.371], [4.533, 2.439, 18.285], [0.82, 5.398, 21.846], [8.044, 4.06, 17.969], [9.787, 3.002, 17.997], [0.121, 5.156, 15.176], [2.709, 6.822, 19.2], [2.624, 1.625, 19.224], [7.205, 2.173, 17.278], [6.682, 7.115, 17.277], [2.566, 1.561, 21.361], [2.568, 9.534, 21.56], [9.418, 1.451, 19.225], [7.851, 5.681, 19.573], [4.225, 5.47, 19.716], [0.817, 0.148, 21.846], [6.071, 1.558, 21.36], [5.954, 6.434, 19.0], [2.566, 6.812, 21.362], [10.07, 8.084, 17.928], [4.319, 5.397, 21.842], [9.614, 2.589, 15.228], [4.321, 6.763, 23.316], [4.8, 6.898, 14.779], [9.568, 9.532, 21.554], [4.32, 3.956, 23.369], [4.262, 0.342, 19.748], [6.07, 9.53, 21.554], [6.223, 1.472, 19.194], [5.818, 10.573, 17.784], [4.584, 7.903, 18.978], [0.819, 1.516, 23.321], [7.834, 4.619, 16.052], [10.364, 6.884, 16.13], [2.569, 2.81, 22.946], [1.292, 8.296, 15.87], [7.818, 9.207, 23.371], [0.816, 9.208, 23.372], [2.14, 3.429, 18.714], [2.746, 5.987, 17.402], [4.11, 9.579, 17.978], [2.568, 8.06, 22.948], [4.32, 9.205, 23.37], [0.82, 3.958, 23.374], [2.461, 3.338, 16.103], [7.82, 1.515, 23.32], [7.835, 0.264, 19.725], [4.318, 1.514, 23.315], [2.569, 4.283, 21.557], [9.569, 1.561, 21.364], [6.07, 8.059, 22.944], [9.568, 8.059, 22.944], [5.176, 1.523, 16.265], [2.561, 0.479, 17.573], [6.912, 8.67, 13.931], [10.045, 4.034, 12.276], [0.878, 9.652, 17.503], [5.744, 4.852, 17.735], [7.005, 2.057, 11.631], [9.685, 5.518, 17.636], [8.681, 4.336, 14.169], [3.185, 8.207, 14.81], [9.244, 8.75, 12.577], [8.989, 7.465, 14.936], [0.54, 3.596, 16.375], [5.96, 7.053, 12.824], [3.679, 9.51, 13.138], [5.631, 10.27, 13.818], [1.385, 8.727, 12.173], [7.727, 2.86, 19.603], [6.853, 3.116, 13.47], [9.687, 0.376, 17.482]]}, "run_times": ["melt and quench of 2 cells with the learned potential PET-MAD, 64 runs (164 atoms): 2,068 to 5,318 s each on 4 vCPUs (AMD EPYC, Intel Xeon).", "r²SCAN relaxation, 128 runs (164 atoms): 130 to 958 s each on 16 vCPUs (AMD EPYC, Intel Xeon).", "HSE06 single point, 4 runs (164 atoms): 495 to 709 s each on 16 vCPUs (AMD EPYC)."]}